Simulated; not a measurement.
{"formula": "SrRh2InGe", "space_group": "P4/nmm", "property": "electric field gradients and quadrupole couplings", "method": {"name": "r²SCAN", "program": "dft", "known_error": "In our tests on 74 crystals, 83 quadrupole couplings of various elements lay typically 10% from the measured ones, and within 25% four times in five, though small ones can be far off."}, "notes": ["The gradients are for atoms at rest. Vzz is the tensor's principal value of largest size. A coupling is the size of eQVzz/h, for the isotope's tabulated quadrupole moment Q (Stone, IAEA, INDC(NDS)-0833, 2021). A site's number counts its element's sites in the structure's order.", "Spin–orbit coupling is left out, which can move the gradients at and beside In. In our tests it moved some heavy elements' by next to nothing, and Bi's in Bi₂Se₃ by over half."], "caution": "Some of these results are doubtful; see the notes after them.", "structure": {"origin_choice": 2, "cell": {"a": 4.319, "c": 10.779}, "sites": [["Sr", "2c", 0.25, 0.25, 0.2376], ["Rh", "2a", 0.75, 0.25, 0], ["Rh", "2c", 0.25, 0.25, 0.656], ["In", "2b", 0.75, 0.25, 0.5], ["Ge", "2c", 0.25, 0.25, 0.885]], "relaxed_in": "r²SCAN", "starting_structure": "a guess, made by putting other elements into another crystal's structure, and relaxing or resizing it with learned potentials"}, "values": {"sites": {"Sr": {"Vzz_1e21_V_per_m2": 2.77, "asymmetry": 0.0, "isotope": "87Sr", "quadrupole_coupling_size_MHz": 20.4, "highest_NQR_line_MHz": 3.41}, "Rh1": {"Vzz_1e21_V_per_m2": 2.02, "asymmetry": 0.0}, "Rh2": {"Vzz_1e21_V_per_m2": -3.96, "asymmetry": 0.0}, "In": {"Vzz_1e21_V_per_m2": -3.54, "asymmetry": 0.0, "Vzz_axis": "along c", "isotope": "115In", "quadrupole_coupling_size_MHz": 66.1, "highest_NQR_line_MHz": 11.0}, "Ge": {"Vzz_1e21_V_per_m2": -6.18, "asymmetry": 0.0, "isotope": "73Ge", "quadrupole_coupling_size_MHz": 29.3, "highest_NQR_line_MHz": 4.88}}}, "ground_state": {"method": "r²SCAN", "program": "dft", "energy_above_hull_meV_per_atom": 0, "magnetic_order": "none"}, "notes_on_the_results": {"notes": ["By Löwdin's projections, In's p orbital along the axis of Vzz holds 0.72 electrons, and the two across it 0.65 each on average. These counts move charge from anions to cations, so they compare only between sites with like neighbours, and to about 0.03 electron. In our tests an imbalance of under 0.2 electron followed the gradient poorly.", "At Sr, Rh1, Rh2 and Ge, a coarser mesh of k-points may change the gradient by up to a quarter, or by 0.04 × 10²¹ V/m² where it is small."]}, "run_times": {"this_property": ["r²SCAN single point with electric field gradients, 2 runs (10 atoms): 11 s (968 k-points) and 19 s (1,960 k-points) on 16 vCPUs (AMD EPYC).", "r²SCAN single point (10 atoms, 432 k-points): 13 s on 4 vCPUs (AMD EPYC).", "Together these used 8.9 vCPU-minutes."]}}